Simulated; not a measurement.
{"formula": "Mn2CoIr9", "space_group": "P4/mmm", "property": "orbital make-up of the electronic states", "method": {"name": "r²SCAN, with Löwdin's projections of the states", "program": "our DFT code", "known_error": "In our tests on 61 crystals, our DFT code and VASP agreed within 0.05 eV on a centre and 1 point on a share nine times in ten, but another choice of orbitals often changes a share by 10 to 60% of itself, and typically moves a centre by 0.1 eV, or by 0.3 for an early metal's d and 0.7 for a metal's p."}, "notes": ["Our DFT code projects the states on free atoms' orbitals, made orthogonal by Löwdin's method, and our own script averages over energy, so counts and shares are approximate.", "A shell's centre is the mean energy of the middle 80% of its filled states, over all its element's atoms, and its marks are the means around their 10% and 90% points. Its count includes its share of the bonds, so a formally empty shell has one too.", "Energies are from the Fermi level, and states are counted down to −12 eV. A shell may have gaps between its marks, so its centre is a mean and needn't be a level. Weight in a distant band can pull a mark far out, and the centre too.", "Densities of states are of both spins, and are converged to about 5%, except beside narrow peaks and in dips. Those at the Fermi level are averaged over about 0.1 eV, so beside a steep edge they take in its tail.", "The rest of the states lies in shells that aren't named, such as most elements' outer s, or in no orbital, as between the atoms. Most metals' empty p shells aren't projected on, so their neighbours' counts and shares take in part of that weight.", "These states are calculated without spin–orbit coupling, which would split Ir 5d.", "The remaining notes are on the crystal's structure and ground state.", "r²SCAN puts the magnetic metals Cr, Fe and Co too low in energy beside many of their compounds, so one that has been made can seem unstable, most of all where that element is among its competing phases.", "r²SCAN can give a metal moments that are too large, or that the real one lacks, and can choose the wrong order."], "values": {"filled_shells": {"Mn 3d": {"electrons_per_atom": 5.6, "centre_eV": -2.95, "lower_mark_eV": -5.5, "upper_mark_eV": -0.9}, "Co 3d": {"electrons_per_atom": 7.6, "centre_eV": -2.67, "lower_mark_eV": -5.2, "upper_mark_eV": -0.6}, "Ir 5d": {"electrons_per_atom": 7.9, "centre_eV": -3.59, "lower_mark_eV": -6.3, "upper_mark_eV": -0.8}}, "states_at_the_fermi_level_per_eV_per_atom": 0.84, "mean_states_per_eV_per_atom_in_ranges_from_the_fermi_level": {"−1.5 to 0 eV": 1.1, "−0.3 to 0 eV": 0.93, "0 to 0.3 eV": 0.86, "0 to 1.5 eV": 0.79}, "shares_at_the_fermi_level_percent": {"Ir 5d": 74, "Mn 3d": 11, "Co 3d": 7, "the rest": 8}, "states_at_the_fermi_level_per_eV_per_atom_of_its_element": {"Mn 3d": 0.53, "Co 3d": 0.71, "Ir 5d": 0.83}}, "structure": {"cell": {"a": 3.805, "c": 11.431}, "sites": [["Mn", "2g", 0, 0, 0.3314], ["Co", "1a", 0, 0, 0], ["Ir", "1c", 0.5, 0.5, 0], ["Ir", "2e", 0, 0.5, 0.5], ["Ir", "2h", 0.5, 0.5, 0.333], ["Ir", "4i", 0, 0.5, 0.1643]], "relaxed_in": "r²SCAN", "starting_structure": "a calculated one from the Alexandria database"}, "ground_state": {"method": "r²SCAN", "program": "our DFT code", "energy_above_hull_meV_per_atom": 30, "magnetic_order": "antiferromagnetic"}, "notes_on_the_results": {"notes": ["Within 1.5 eV of the Fermi level the density of states, per eV and atom and averaged over about 0.1 eV, is highest (1.31) at the lower end of that range. Within 1.5 eV of the Fermi level it is lowest (0.65) at +1.45 eV."]}, "run_times": {"this_property": ["Our DFT code, r²SCAN single point with density of states (24 atoms, 243 k-points, 867-point k-mesh for the density of states, spin-polarised): 1.7 min on 16 vCPUs (AMD EPYC)."]}}